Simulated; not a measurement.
{"formula": "VMnPd2", "space_group": "P4/mmm", "property": "magnetocrystalline anisotropy and orbital moments", "method": {"name": "r²SCAN with spin–orbit coupling, in the projected form, by second variation, summed by tetrahedra", "program": "dft", "known_error": "On 20 ferromagnetic metals in our tests, given their measured structures and orders, it had the measured easy direction for 16 and the anisotropy constant within a factor of two for 10, but another order can reverse its sign. r²SCAN has no unique form for spins that can tilt. On 60 random magnets with small cells, in the DFT code but with smearing, older PAW data and coarser k-meshes, the spin–orbit part in its multicollinear form, which we trust less, differed from the projected form's by a median of 21%, and had the other sign for 6. In the projected form, second variation came within 10% of self-consistent runs for 56 of the 58 of those that had both."}, "notes": ["In the calculated order, spins are opposed in all of the Mn–V pairs at 2.77 Å and in none of the Mn–Mn pairs at 3.78 Å. The real crystal's pattern can be another.", "The anisotropy is for 0 K, and includes the dipolar energy. We haven't tested the orbital moments against measurements.", "The remaining notes are on the crystal's structure and ground state.", "r²SCAN can give a metal moments that are too large, or that the real one lacks, and can choose the wrong order."], "structure": {"cell": {"a": 3.921, "c": 3.775}, "sites": [["V", "1a", 0, 0, 0], ["Mn", "1c", 0.5, 0.5, 0], ["Pd", "2e", 0, 0.5, 0.5]], "relaxed_in": "r²SCAN", "starting_structure": "a calculated one from the Alexandria database"}, "values": {"anisotropy_constant_MJ_per_m3": -0.58, "anisotropy_energy_meV_per_magnetic_atom": -0.1, "easy_plane_at_right_angles_to": "c", "direction_is_clear_of_the_k_point_error": true, "field_that_turns_it_out_of_the_plane_T": 4.3, "spin_magnetisation_T": 0.34, "orbital_moments_μB": {"spins along c": {"V": -0.018, "Mn": 0.012, "Pd": 0.012}, "spins along a": {"V": -0.013, "Mn": 0.009, "Pd": 0.016}}}, "ground_state": {"method": "r²SCAN", "program": "dft", "energy_above_hull_meV_per_atom": 7, "magnetic_order": "ferrimagnetic"}, "notes_on_the_results": {"notes": ["Spin–orbit coupling is added to the collinear state by second variation. In r²SCAN the spin moments within atomic spheres are V −2.13, Mn 3.88, Pd 0.10 μB. The magnetic atoms are taken to be those of V and Mn.", "The spins lie in the plane at right angles to c. Along c they cost 0.105 meV per magnetic atom more, so K = −0.58 MJ/m³, to within about 0.05 from the k-points and how they are summed.", "In meV per magnetic atom, the energy along a less that along c is made of −0.169 from spin–orbit coupling in second variation with smearing, +0.004 from removing the smearing and +0.059 from the dipolar fields between the atoms (without a sample's shape). Half the change in each element's spin–orbit energy is V +0.005, Mn −0.042, Pd −0.131. That splits what two elements cause together equally between them, and would add up to the first part if second order were exact.", "Orbital moments are means over a site's atoms, projected on orthogonalised (Löwdin) atomic orbitals, in second variation, and positive where parallel to the atom's spin.", "As a magnet it has no easy axis, and so no magnetic hardness.", "The dipolar part is summed over the spin density of the run without spin–orbit coupling. It leaves out each atom's field on itself, taking an atom to be all the points that lie nearest to it. With touching spheres as the atoms, it would be +0.061 meV per magnetic atom, in place of +0.059.", "In its projected form, r²SCAN sees the spin density only along the direction that is being tested, so a tilt of the spins away from that direction has no exchange field.", "The finest k-mesh has 5,488 points. The directions' energies are summed on it by tetrahedra, which have no smearing but converge more slowly with the k-mesh. The density, the spin and orbital moments and the elements' shares have a Gaussian smearing of 0.1 eV. The PAW data and the cutoff, of 528 eV, are the defaults of the DFT code."]}, "run_times": {"this_property": ["r²SCAN single point (4 atoms, 686 k-points, spin-polarised): 35 s on 4 vCPUs (Intel Xeon).", "NumPy and SciPy, dipolar sum over the spin density: 2 s on 4 vCPUs (Intel Xeon).", "r²SCAN single point with force-theorem magnetic anisotropy, continued from the converged state (4 atoms, 686 k-points, 5,488-point k-mesh for the non-self-consistent bands, spin-polarised): 1.8 min on 4 vCPUs (Intel Xeon).", "Together these used 9.7 vCPU-minutes."]}}